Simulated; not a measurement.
{"formula": "NdBO3", "space_group": "P-1", "property": "dielectric response", "method": {"name": "r²SCAN perturbation theory, at 0 K", "program": "our DFT code", "known_error": "In our tests against measurements, in r²SCAN, electronic permittivities of main-group and closed-shell compounds were typically 4% too high (65 crystals), and static ones under 20 were 4% off (85, mostly measured at room temperature); in oxides with 4f in the core, three electronic ones were within 7% and four static ones under 30 were 1 to 22% off."}, "notes": ["The indices and the reflectance, at normal incidence, hold well below the gap and above the vibrations, and the polarisability is by Clausius and Mossotti's relation. A single permittivity is a mean over directions, and the single index and the reflectance follow from the mean electronic permittivity. The principal indices are listed lowest first, and the birefringence is their spread.", "Tensors have x along a and y in the plane of a and b, and a Born tensor is that of the atom at its site's listed position, with a row for each direction of the field. An element's sites are numbered in the structure's order.", "The listed frequencies are harmonic, at Γ and transverse, with each degenerate set given once. Stability away from Γ wasn't calculated.", "The remaining notes are on the crystal's structure and ground state.", "A real form can lie above another if it is made at high pressure or temperature. DFT can also misrank two forms, as r²SCAN puts rutile above anatase, and hcp Co above bcc.", "Nd is calculated as trivalent, with its 4f electrons held in the core, so their moment and levels are left out. Its PAW file is pslibrary's, regenerated with an added f projector that was set by agreement with VASP.", "The gap in r²SCAN is usually too narrow, but the 4f levels that are left out, above all Pr's and Tb's, can really lie inside a wide gap, and make the real one narrower still."], "values": {"static_permittivity": 11.9, "electronic_permittivity": 3.45, "ionic_permittivity": 8.44, "refractive_index": 1.86, "principal_refractive_indices": [1.781, 1.881, 1.911], "birefringence": 0.13, "reflectance_below_the_gap": 0.09, "electronic_polarisability_Å3_per_formula_unit": 6.56, "static_permittivity_tensor": [[12.2, 0.9, 2.3], [0.9, 11.1, 0.2], [2.3, 0.2, 12.3]], "electronic_permittivity_tensor": [[3.55, -0.1, -0.16], [-0.1, 3.43, -0.13], [-0.16, -0.13, 3.38]], "born_charges_e": [{"site": "Nd1", "mean": 3.97, "tensor": [[4.01, -0.09, -0.14], [-0.14, 4.14, -0.09], [-0.07, -0.06, 3.77]]}, {"site": "Nd2", "mean": 3.99, "tensor": [[4.09, 0.13, -0.12], [0.19, 3.89, -0.22], [-0.17, -0.28, 4.0]]}, {"site": "B1", "mean": 2.24, "tensor": [[2.48, -0.6, -0.92], [-0.54, 2.73, -0.41], [-0.96, -0.44, 1.49]]}, {"site": "B2", "mean": 2.19, "tensor": [[2.43, -0.81, -0.7], [-0.86, 1.51, -0.5], [-0.73, -0.52, 2.63]]}, {"site": "O1", "mean": -2.06, "tensor": [[-1.95, 0.39, -0.01], [0.37, -3.17, -0.09], [-0.01, -0.06, -1.05]]}, {"site": "O2", "mean": -2.08, "tensor": [[-2.01, 0.15, 0.44], [0.11, -2.18, 0.54], [0.48, 0.55, -2.06]]}, {"site": "O3", "mean": -2.09, "tensor": [[-2.69, 0.15, 0.45], [0.16, -1.62, 0.12], [0.36, 0.07, -1.97]]}, {"site": "O4", "mean": -2.06, "tensor": [[-2.42, 0.48, 0.2], [0.51, -2.05, -0.02], [0.3, -0.08, -1.7]]}, {"site": "O5", "mean": -2.07, "tensor": [[-2.11, 0.3, 0.22], [0.27, -1.98, 0.28], [0.21, 0.31, -2.12]]}, {"site": "O6", "mean": -2.03, "tensor": [[-1.85, -0.11, 0.58], [-0.07, -1.25, 0.39], [0.6, 0.5, -3.0]]}], "infrared_active_frequencies_cm-1": [91, 112, 124, 147, 166, 192, 208, 224, 270, 281, 287, 297, 317, 341, 357, 558, 576, 651, 665, 724, 741, 936, 942, 1171, 1177, 1319, 1326], "permittivity_that_each_adds": [1.56, 0.09, 0.48, 0.2, 0.21, 0.62, 0.99, 1.54, 0.33, 0.06, 0.56, 0.28, 0.66, 0.14, 0.03, 0.01, 0.0, 0.01, 0.02, 0.1, 0.03, 0.0, 0.0, 0.12, 0.15, 0.07, 0.18], "other_optical_frequencies_cm-1": [76, 86, 107, 119, 149, 156, 174, 200, 225, 232, 248, 269, 279, 292, 316, 328, 364, 391, 571, 581, 637, 661, 731, 736, 941, 946, 1186, 1191, 1326, 1335], "highest_polar_longitudinal_frequency_cm-1": 1449}, "measured": ["Measured on NdBO3 (Pnma): refractive index 1.903 (at 589 nm, greatest principal value).", "Measured on NdBO3 (Pnma): static permittivity 11 (ceramic, at microwave frequency).", "Measured on NdBO3 (phase not stated): static permittivity 11 (ceramic, microwave frequency)."], "structure": {"cell": {"a": 6.313, "b": 6.576, "c": 6.576, "alpha": 93.77, "beta": 107.98, "gamma": 107.18}, "sites": [["Nd", "2i", 0.0627, 0.3475, 0.2711], ["Nd", "2i", 0.4365, 0.215, 0.8093], ["B", "2i", 0.0233, 0.7864, 0.2423], ["B", "2i", 0.4954, 0.2742, 0.2745], ["O", "2i", 0.0265, 0.0268, 0.767], ["O", "2i", 0.0877, 0.3601, 0.6469], ["O", "2i", 0.1481, 0.7171, 0.1301], ["O", "2i", 0.3753, 0.8308, 0.799], ["O", "2i", 0.3794, 0.3843, 0.1284], ["O", "2i", 0.4629, 0.2705, 0.4684]], "relaxed_in": "r²SCAN", "starting_structure": "a measured one from the Crystallography Open Database"}, "ground_state": {"method": "r²SCAN", "program": "our DFT code", "energy_above_hull_meV_per_atom": 6, "magnetic_order_without_4f_moments": "none"}, "notes_on_the_results": {"notes": ["Of the 8.44 that the ions add to the mean permittivity, 1.56 comes from the vibration at 91 cm⁻¹ (kinetic energy 64% O and 29% Nd), 1.54 from that at 224 cm⁻¹ (72% O and 20% Nd) and 0.99 from that at 208 cm⁻¹ (75% O and 18% Nd). The polar vibrations' mean frequency, weighted by what each adds and taken over inverse squares, is 158 cm⁻¹.", "The lowest optical vibration's kinetic energy is 75% Nd and 22% O, and the highest one's 74% B and 25% O.", "The structure's symmetry forbids piezoelectricity.", "The remaining notes are on the crystal's structure and ground state.", "The crystal lies 6 meV per atom above another structure of this formula, a measured one (COD 7209470) in space group Pnma."]}, "run_times": {"this_property": ["Our DFT code, r²SCAN DFPT Γ-point phonons, permittivity and Born charges with their ground state (20 atoms, 48 k-points): 85 s on one H100 GPU."]}}